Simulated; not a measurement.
{"formula": "Sr2Mn3(HPO4)2(PO4)2", "space_group": "P2_1/c", "property": "magnetic ordering temperature, exchange couplings and magnons", "method": {"name": "r²SCAN+U (U = 1.7 eV on Mn) fit to collinear orders' energies, with a classical Monte Carlo", "program": "The DFT code and UppASD 6.0.2", "known_error": "On oxides and fluorides with a U it was mostly too low, and came within a quarter of the measured ordering temperature for 7 of 9 in our first test but only 1 of 11 in a second, where it gave 0.1 to 2 times the measured one, and it was far too high for a ferromagnetic iodide."}, "notes": ["These values belong to the calculated collinear order, which may well not be the real one, and another order would have others.", "The couplings are from the energies of collinear orders, with the relaxed crystal held. 19 runs were made, in cells of up to 108 atoms. The k-meshes have 8 to 18 points.", "The Curie–Weiss temperature is much rougher than an ordering temperature, and can have the wrong sign where couplings compete.", "A coupling's neighbours are the number of such pairs that an atom of its first site has, on average.", "With the same couplings, quantum spins S would have mean-field and Curie–Weiss temperatures (S + 1)/S times as large as these classical ones.", "With a U the couplings and magnons may still be too strong. Classical spins order too low, which can hide that in the temperature.", "An element's sites are numbered as they come in the structure.", "The remaining notes are on the crystal's structure and ground state.", "In our tests on oxides of divalent Mn or Ni, the gap in r²SCAN with a U was mostly too narrow, by up to 1.8 eV.", "r²SCAN+U can choose the wrong magnetic order, or give one to a crystal that really has none."], "caution": "Some of these results are doubtful; see the notes after them.", "values": {"neel_temperature_K": 6.5, "mean_field_temperature_K": 14, "curie_weiss_temperature_K": -6.7, "model_keeps_the_order": true, "magnon_bandwidth_meV": 2.0, "fastest_magnon_speed_km_per_s": 0.53, "mean_spins_with_what_they_induce_μB": {"Mn1": 5.0, "Mn2": 5.0}, "chief_couplings": [{"pair": "Mn1–Mn2", "distance_Å": 3.31, "neighbours": 2, "spins": "opposed", "J_meV": -1.13}, {"pair": "Mn1–Mn2", "distance_Å": 4.34, "neighbours": 2, "spins": "parallel", "J_meV": 0.08}, {"pair": "Mn1–Mn2", "distance_Å": 5.75, "neighbours": 2, "spins": "opposed", "J_meV": 0.02}, {"pair": "Mn1–Mn2", "distance_Å": 5.78, "neighbours": 2, "spins": "parallel", "J_meV": -0.01}, {"pair": "Mn2–Mn2", "distance_Å": 3.35, "neighbours": 1, "spins": "parallel", "J_meV": 1.38}, {"pair": "Mn2–Mn2", "distance_Å": 5.17, "neighbours": 2, "spins": "opposed", "J_meV": -0.53}, {"pair": "Mn2–Mn2", "distance_Å": 5.74, "neighbours": 2, "spins": "opposed", "J_meV": -0.02}, {"pair": "Mn2–Mn2", "distance_Å": 6.62, "neighbours": 1, "spins": "parallel", "J_meV": -0.02}, {"pair": "Mn1–Mn1", "distance_Å": 6.52, "neighbours": 4, "spins": "opposed", "J_meV": -0.39}]}, "structure": {"cell": {"a": 7.86, "b": 8.758, "c": 9.655, "beta": 101.67}, "sites": [["Sr", "4e", 0.4265, 0.0231, 0.2662], ["Mn", "2a", 0, 0, 0], ["Mn", "4e", 0.106, 0.6437, 0.0952], ["H", "4e", 0.3954, 0.1575, 0.9285], ["P", "4e", 0.144, 0.2029, 0.7305], ["P", "4e", 0.3503, 0.7155, 0.438], ["O", "4e", 0.0601, 0.1799, 0.8601], ["O", "4e", 0.063, 0.0945, 0.6091], ["O", "4e", 0.1205, 0.1293, 0.1849], ["O", "4e", 0.2427, 0.6246, 0.5244], ["O", "4e", 0.299, 0.6965, 0.2783], ["O", "4e", 0.3419, 0.1715, 0.7746], ["O", "4e", 0.3513, 0.6167, 0.9855], ["O", "4e", 0.4563, 0.1547, 0.0331]], "relaxed_in": "r²SCAN+U (U = 1.7 eV on Mn)", "starting_structure": "a measured one from the Crystallography Open Database"}, "ground_state": {"method": "r²SCAN+U", "program": "dft", "energy_above_hull_meV_per_atom": 0, "magnetic_order": "antiferromagnetic"}, "notes_on_the_results": {"notes": ["They are fitted to E = −Σ J e·e over pairs of unit vectors, so a positive J favours parallel spins. There are 11 couplings, out to 7.4 Å, which take in those of longer bonds. Of the couplings, 2 are too small to tell from none, and taken as none. The fit misses the energies by 0.00 meV per spin, where those energies span 3.1 meV per spin.", "All of one atom's couplings add up to: Mn1 +3.93, Mn2 +3.65 meV. In such a sum each counts as positive where it favours this order. In the model, parallel spins lie 2.7 meV per spin above this order, with the structure held.", "In the model this order is stable against every small turn, so no spiral, canting or other order lies lower.", "In one direction its order has next to no stiffness, since its layers or chains are hardly coupled or since couplings cancel, and a lone layer or chain of such spins never quite orders. So the Monte Carlo's figure is only an estimate: the temperature at which the order spreads across the finite sample that was simulated, or across one of its layers. Whether and where the real crystal orders would depend on its anisotropy and on quantum fluctuations, which are left out.", "The magnons are from linear spin-wave theory without anisotropy. The long waves' speed in the slowest direction couldn't be settled.", "The remaining notes are on the crystal's structure and ground state.", "In rougher runs, whose k-points may differ, another magnetic order lies only 2.7 meV per Mn above the one that is given, and has a gap in r²SCAN+U that is about 0.4 eV narrower."]}, "run_times": {"this_property": ["r²SCAN+U single point, 19 runs (spin-polarised): from 18 s (54 atoms, 18 k-points) to 39 s (108 atoms, 8 k-points) on 16 vCPUs (AMD EPYC), summing to 9.1 min.", "UppASD, classical Heisenberg Monte Carlo temperature scan with the model's ground state and spin waves (6 spins and 32 couplings per cell, supercells of some thousands of spins): 75 s on 16 vCPUs (AMD EPYC).", "Together these used 2.8 vCPU-hours."]}}